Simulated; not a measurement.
{"formula": "C14H18CuN4O14", "space_group": "P-1", "property": "relaxed structure and formation energy", "method": {"name": "r²SCAN+rVV10", "program": "dft", "known_error": "On molecular and organic crystals with hydrogen in our tests, none with a Hubbard U, it put 14 formation energies 0.1 eV per atom below their measured enthalpies, and made volumes 5% too small, on average. Its competing phases and elements may have used any of our builds. Put on one zero, their energies agreed within 0.13 meV per atom in nine of ten, but about one magnetic run in fifty ended in another state."}, "notes": ["The hull is built from a list of measured and predicted phases of these elements, in the same method. Most of those were relaxed by a learned potential and then loosely by DFT, which in a few left the potential's cell as it was.", "In our tests the cohesive energies of 22 transition metals missed by 0.4 eV per atom on average, and a compound carries its elements' errors in proportion.", "The formation energy leaves out zero-point energy, which matters with so much hydrogen.", "The cohesive energy is relative to free atoms, and not to free molecules.", "An organic compound can lie far above the hull and still keep, since its bonds change only over high barriers.", "The groups are judged by their atoms' distances, and leave out bonds to metals.", "A label such as N1 counts that element's sites, in the structure's order.", "The formation energy is relative to N₂ molecules, H₂ molecules, fcc Cu, graphite and O₂ molecules.", "Our list of phases has no other structure of this formula, so none was compared.", "r²SCAN binds monovalent Cu in oxides too weakly against divalent Cu and the metal, by about 0.1 eV for each Cu atom in our test against measurement. So it makes Cu₂O unstable against CuO and Cu, though the real one is stable.", "Without a U, the gap in r²SCAN+rVV10 of a compound with moments on an open d shell can be several times too narrow.", "r²SCAN+rVV10 can choose the wrong magnetic order, or give one to a crystal that really has none."], "caution": "Some of these results are doubtful; see the notes after them.", "values": {"formation_energy_eV_per_atom": -0.48, "energy_above_hull_meV_per_atom": 332, "cohesive_energy_eV_per_atom": 4.66, "band_gap_eV": 1.56, "gap_is_direct": true, "least_direct_gap_eV": 1.56, "density_g_per_cm3": 1.88, "volume_Å3_per_atom": 9.17, "magnetic_order": "ferromagnetic", "kind_of_order_is_decided_in_this_method": false, "net_moment_μB_per_formula_unit": 1.0, "covalent_groups_of_non_metals_per_formula_unit": {"C7H7NO3": 2, "NO3": 2, "H2O": 2}, "dimensions_of_bonding": 0, "is_polar": false, "nearest_neighbours_Å": {"H–O": 0.97, "H–C": 1.08, "C–O": 1.22, "N–O": 1.23, "N–C": 1.34, "C–C": 1.38, "N–Cu": 1.98}, "neighbours": {"N1": "2 C at 1.34 and 1.35 Å (120° apart) and 1 Cu at 1.98 Å", "N2": "3 O (1 at 1.23, 1 at 1.26 and 1 at 1.27 Å)", "H1, H2, H5, H7 and H8": "1 C at 1.08 to 1.09 Å", "H3 and H4": "1 O at 1.01 Å, facing 1 O at 1.57 to 1.61 Å (O–H···O 165 to 176°)", "H6 and H9": "1 O at 0.97 to 0.98 Å, facing 1 O at 1.81 to 1.87 Å (O–H···O 173 to 178°)", "Cu": "2 N at 1.98 Å and 4 O (2 at 1.99 and 2 at 2.39 Å) [CuN₂O₄ octahedron, uneven bonds, angles 83 to 97°]", "C1": "2 H at 1.09 Å (108° apart), 1 O at 1.43 Å and 1 C at 1.49 Å (O–C–C 111°)", "C2": "1 H at 1.08 Å, 1 N at 1.34 Å and 1 C at 1.39 Å (N–C–C 121°)", "C3": "1 N at 1.35 Å and 2 C at 1.39 and 1.49 Å", "C4": "3 C (2 at 1.39 and 1 at 1.48 Å)", "C5": "2 O at 1.22 and 1.32 Å (125° apart) and 1 C at 1.48 Å", "C6 and C7": "1 H at 1.08 Å and 2 C at 1.38 to 1.39 Å (C–C–C 118 to 120°)", "O1": "1 H at 1.01 Å, 1 C at 1.43 Å and 1 Cu at 1.99 Å (C–O–Cu 112°)", "O2": "1 H at 1.01 Å and 1 C at 1.32 Å", "O3, O6 and O7": "1 N at 1.23 to 1.27 Å", "O4": "2 H at 0.97 and 0.98 Å (106° apart) and 1 Cu at 2.39 Å", "O5": "1 C at 1.22 Å"}, "lowest_mixture_of_other_formulas": [{"formula": "NH4HCO3", "space_group": "Pccn", "share_of_atoms": 0.686, "formation_energy_eV_per_atom": -0.965, "structure_is_from": "the Materials Project"}, {"formula": "C", "share_of_atoms": 0.167}, {"formula": "CO2", "space_group": "Pa-3", "share_of_atoms": 0.088, "formation_energy_eV_per_atom": -1.384, "structure_is_from": "the Materials Project"}, {"formula": "C3H3O3N3", "space_group": "C2/c", "share_of_atoms": 0.039, "formation_energy_eV_per_atom": -0.711, "structure_is_from": "the Materials Project"}, {"formula": "Cu", "share_of_atoms": 0.02}], "energy_above_that_mixture_meV_per_atom": 332}, "structure": {"cell": {"a": 7.394, "b": 6.662, "c": 9.963, "alpha": 87.7, "beta": 76.82, "gamma": 78.16}, "sites": [["N", "2i", 0.1274, 0.0202, 0.804], ["N", "2i", 0.3713, 0.3341, 0.2216], ["H", "2i", 0.0752, 0.4662, 0.8854], ["H", "2i", 0.0675, 0.7624, 0.7286], ["H", "2i", 0.2302, 0.2073, 0.0696], ["H", "2i", 0.1661, 0.5454, 0.4032], ["H", "2i", 0.315, 0.3779, 0.8916], ["H", "2i", 0.262, 0.7708, 0.1524], ["H", "2i", 0.3498, 0.3718, 0.6254], ["H", "2i", 0.3545, 0.1402, 0.4313], ["H", "2i", 0.3623, 0.7584, -0.0034], ["Cu", "1a", 0, 0, 0], ["C", "2i", 0.1821, 0.3287, 0.8941], ["C", "2i", 0.1321, 0.8946, 0.7012], ["C", "2i", 0.2026, 0.1888, 0.7761], ["C", "2i", 0.211, 0.9356, 0.565], ["C", "2i", 0.2137, 0.8027, 0.4482], ["C", "2i", 0.2881, 0.2365, 0.643], ["C", "2i", 0.2904, 0.1095, 0.5366], ["O", "2i", 0.1212, 0.2325, 0.0223], ["O", "2i", 0.1494, 0.6342, 0.4865], ["O", "2i", 0.1981, 0.3906, 0.2762], ["O", "2i", 0.245, 0.7437, 0.0611], ["O", "2i", 0.2708, 0.8501, 0.3284], ["O", "2i", 0.4172, 0.2131, 0.1183], ["O", "2i", 0.5049, 0.6105, 0.7332]], "relaxed_in": "r²SCAN+rVV10", "before_relaxation": {"source": "a measured one from the Crystallography Open Database", "space_group": "P-1", "cell": {"a": 7.256, "b": 7.425, "c": 9.897, "alpha": 89.72, "beta": 77.62, "gamma": 86.15}, "sites": [["N", "2i", 0.1195, 0.031, 0.8021], ["N", "2i", 0.3708, 0.3756, 0.2216], ["H", "2i", 0.0355, 0.4202, 0.8759], ["H", "2i", 0.1011, 0.7906, 0.7235], ["H", "2i", 0.172, 0.255, 0.056], ["H", "2i", 0.195, 0.585, 0.422], ["H", "2i", 0.2507, 0.4015, 0.8813], ["H", "2i", 0.276, 0.85, 0.126], ["H", "2i", 0.2965, 0.3623, 0.6167], ["H", "2i", 0.3257, 0.1492, 0.4417], ["H", "2i", 0.345, 0.817, 0], ["Cu", "1a", 0, 0, 0], ["C", "2i", 0.139, 0.335, 0.8858], ["C", "2i", 0.139, 0.9062, 0.7012], ["C", "2i", 0.1752, 0.1989, 0.7699], ["C", "2i", 0.2147, 0.9468, 0.5646], ["C", "2i", 0.2315, 0.8132, 0.4503], ["C", "2i", 0.2557, 0.2471, 0.6362], ["C", "2i", 0.2739, 0.1199, 0.5328], ["O", "2i", 0.0928, 0.2483, 0.0166], ["O", "2i", 0.1818, 0.6502, 0.4919], ["O", "2i", 0.2048, 0.425, 0.2783], ["O", "2i", 0.2649, 0.8535, 0.0503], ["O", "2i", 0.2847, 0.8545, 0.3313], ["O", "2i", 0.3957, 0.2897, 0.1107], ["O", "2i", 0.4961, 0.5977, 0.7258]]}}, "measured": ["The calculation began from the structure of COD 7220242 (Armaghan et al., RSC Adv., 2015, doi:10.1039/C5RA05564D)."], "notes_on_the_results": {"notes": ["DFT reaches this structure both by itself and after a learned potential has taken the relaxation's first steps. No distortion of lower symmetry was looked for, except any that an order of spins or orbitals brings, so the crystal may be unstable against one.", "The lowest orders that were compared lie within 1 meV per magnetic atom of each other, so in this method the crystal would order only below about 10 K, if at all, unless other pairs of spins couple more strongly.", "The crystal's relaxation moved far from the starting structure.", "Its volume ends 10% smaller and its cell's b ends 10% shorter than in the measured structure from which it began. The calculation leaves out thermal and zero-point expansion.", "The strongest bonds, judged by their lengths, form separate CuC₁₄O₈N₂H₁₈ and NO₃ groups, and the shortest contact between those is H–O at 1.57 Å. Between atoms other than H it is O–O at 2.56 Å.", "The magnetic order is undecided, since the lowest states are too close to rank with confidence.", "The band gap is direct, at the zone-boundary point k = (0.5, 0, 0.5). Both edges of the gap belong to the minority spin. The valence bands are as high at the zone-boundary point k = (0.5, 0, 0), to within 0.01 eV. Here k is in the reciprocal axes of the conventional cell."]}, "run_times": {"relaxation_and_ground_state": ["The learned potential PET-MAD, first guess at the structure, which DFT may not use (51 atoms): 30 s on 4 vCPUs (Intel Xeon).", "r²SCAN+rVV10 single point, 23 runs: from 7 s (51 atoms, 18 k-points, light settings) to 39 s (51 atoms, 48 k-points, spin-polarised, light settings) on 16 vCPUs, summing to 5.5 min.", "r²SCAN+rVV10 relaxation, 9 runs (spin-polarised): from 12 s (51 atoms, 18 k-points, 2 steps) to 1.8 min (102 atoms, 12 k-points, 22 steps) on 16 vCPUs (AMD EPYC), summing to 6.7 min.", "r²SCAN+rVV10 single point with band energies, 2 runs (51 atoms, 100 k-points, spin-polarised): 42 s (bands at 44 k-points) and 75 s (bands at 116 k-points) on 16 vCPUs (AMD EPYC).", "Together these used 3.8 vCPU-hours."]}}